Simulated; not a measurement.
{"material": "Fd-3m HfMo₂(100) on Pm-3m LaPb₃(100)", "family": "joints between two conductors", "design": {"substrate": "LaPb3", "film": "HfMo2", "fit": 1}, "method": "One abrupt interface between two stoichiometric slabs in vacuum, at 0 K, with the film strained to the substrate. Indices are on the axes of each space group's standard setting. Each crystal was relaxed beforehand in r²SCAN+rVV10 in VASP. The learned potential PET-MAD ranked its faces and endings, and with D3 chose the arrangement, and but for magnetic metals and some other magnets set the film's thinning and inner displacements and each slab's far face, which DFT holds as they are. r²SCAN+rVV10 in our DFT code (PAW, 480 eV, dipole correction) relaxed up to 6 Å on each side of the interface, and the same atoms of each slab alone, for up to three pairs of endings. The values are those of the pair with the highest work of separation less the cost of its two cuts, which is the potential's less what the bare slabs gain in DFT.", "check_against_measurements": {"summary": "The works were compared with published values for 30 pairs. The 6 pairs of solid elements, whose values rest on estimated surface energies, were 0.27 J/m² off (root mean square), but the 24 of a metal on a carbide, nitride or boride, mostly measured as liquid drops and then raised by 28% (the median by which the solid metals' calculated surface energies exceed their liquids' measured surface tensions), were 1.3 J/m² too high on average, and their differences hardly beat predicting none (1.15 against 1.26 J/m²). The work functions of 41 faces, nearly all of elements, were 0.31 eV off, and 0.11 eV too low on average. Works between other compounds, and the distance, are unchecked. About a fifth of the library was added after this comparison: most of its magnets, ordered alloys and semimetals, every crystal of over 24 atoms, and those with Pr, Nd or a noble gas.", "properties": {"work of separation": {"bar": "missed, with an error in a change of 1.18 J/m², against a bar of 0.45 and 1.44 for predicting no change", "least_change_taken_as_resolved": "1.45 J/m²"}, "contact potential": {"bar": "missed, with an error in a change of 0.41 eV, against a bar of 0.30 and 0.82 for predicting no change", "least_change_taken_as_resolved": "0.45 eV"}}}, "warnings": ["Nothing tests how far the two crystals would react in time, or whether this interface could be grown. Other faces, endings or oxygen contents can give very different values."], "caution": "Some of these results are doubtful; see the notes after them.", "substrate": {"formula": "LaPb3", "space_group": "Pm-3m", "lattice_lengths_A": [4.921, 4.921, 4.921], "face": "(100)", "cells_in_the_ending": 1, "outer_planes_before_relaxing": "Pb₂, LaPb at 2.5 Å", "on_the_relaxed_bare_face": "each element's outermost atom lies at a depth of 0.0 Å for Pb and 2.8 Å for La", "bare_work_function_eV": 4.13}, "film": {"formula": "HfMo2", "space_group": "Fd-3m", "lattice_lengths_A": [7.535, 7.535, 7.535], "face": "(100)", "cells_in_the_ending": 1, "outer_planes_before_relaxing": "Hf, Mo₂ at 0.9 Å, Hf at 1.9 Å, Mo₂ at 2.8 Å", "on_the_relaxed_bare_face": "each element's outermost atom lies at a depth of 0.0 Å for Hf and 0.7 Å for Mo", "note": "The lattice lengths are the unstrained crystal's, and the bare levels the strained film's.", "bare_work_function_eV": 3.64}, "fit": "4 cells of HfMo₂(100) on 5 of LaPb₃(100), with [01-1] along [012], in 121.1 Å² and 144 atoms; the film is strained by +3.3% and +3.3% in the plane and −3.4% along its normal", "values": {"work_of_separation_J_per_m2": 2.79, "shortest_distance_across_A": 2.84, "contact_potential_eV": -0.49}, "standard_errors": {}, "definitions": {"work_of_separation_J_per_m2": "The energy to part the interface into two relaxed slabs, with the film still strained.", "shortest_distance_across_A": "The shortest distance between an atom of the substrate and one of the film.", "contact_potential_eV": "The film's work function less the substrate's, on the bare faces that join."}, "search": ["the learned potential PET-MAD, with D3's dispersion, relaxed 48 placings of 6 pairs of endings, and has a work of separation of 2.58 J/m² for this one", "LaPb₃ ends, before relaxing and in one cell of its face, in Pb₂, LaPb at 2.5 Å", "HfMo₂ ends, before relaxing and in one cell of its face, in Hf, Mo₂ at 0.9 Å, Hf at 1.9 Å, Mo₂ at 2.8 Å"], "other_endings": ["in the same DFT with HfMo₂ ending in Mo₂, Hf at 0.9 Å, Mo₂ at 1.9 Å, Hf at 2.8 Å, which ranks 0.24 J/m² behind: contact potential −0.32 eV and work of separation 2.58 J/m², with a bare work function of 3.81 eV for HfMo₂ and Mo–Pb nearest across (its joined cell's furthest atom, of Pb, moved 1.69 Å; less sure, for a rearranged joined cell and the start of a reaction or of mixing)", "in the same DFT with HfMo₂ ending in Mo, Hf at 0.9 Å, Mo₂ at 1.9 Å, Hf at 2.8 Å (the cut goes through a plane of Mo₂, and leaves it partly filled, with Mo), which ranks 0.34 J/m² behind: contact potential −0.59 eV and work of separation 2.75 J/m², with a bare work function of 3.54 eV for HfMo₂ and Mo–Pb nearest across (its joined cell's furthest atom, of Pb, moved 2.45 Å; less sure, for a rearranged joined cell)"], "bonding": "shortest distance across 2.84 Å (Mo–Pb, the film's atom first); contacts within 1.17 times their covalent radii and 0.7 Å of both atoms' shortest: Mo–Pb 16.5 per nm² at 2.84–3.43 Å, Hf–Pb 16.5 per nm² at 3.00–3.53 Å", "structure": {"cell_A": [[4.921, 9.842, 0.0], [-9.842, 4.921, 0.0], [0.0, 0.0, 40.32]], "symbols": "La Pb Pb Pb La Pb Pb Pb La Pb Pb Pb La Pb Pb Pb La Pb Pb Pb La Pb Pb Pb La Pb Pb Pb La Pb Pb Pb La Pb Pb Pb La Pb Pb Pb La Pb Pb Pb La Pb Pb Pb La Pb Pb Pb La Pb Pb Pb La Pb Pb Pb Mo Mo Hf Mo Mo Hf Mo Mo Hf Mo Mo Hf Mo Mo Hf Mo Mo Hf Mo Mo Hf Mo Mo Hf Mo Mo Hf Mo Mo Hf Mo Mo Hf Mo Mo Hf Mo Mo Hf Mo Mo Hf Mo Mo Hf Mo Mo Hf Mo Mo Hf Mo Mo Hf Mo Mo Hf Mo Mo Hf Mo Mo Hf Mo Mo Hf Mo Mo Hf Mo Mo Hf Mo Mo Hf Mo Mo Hf Mo Mo Hf Mo Mo Hf", "substrate_atoms": 60, "positions_from_the_learned_potential_A": [[-4.93, 4.92, 7.58], [-2.47, 7.38, 7.35], [-4.92, 7.38, 9.85], [-2.46, 4.93, 9.85], [-4.92, 4.92, 12.28], [-2.46, 7.38, 12.28], [-4.92, 7.38, 14.74], [-2.46, 4.92, 14.74], [-4.87, 4.95, 17.29], [-2.33, 7.38, 17.13], [-4.18, 7.54, 19.71], [-2.45, 3.94, 20.25], [-4.93, 9.84, 7.58], [-2.47, 12.3, 7.35], [-4.92, 12.31, 9.85], [-2.46, 9.85, 9.85], [-4.92, 9.84, 12.28], [-2.46, 12.3, 12.28], [-4.92, 12.3, 14.74], [-2.46, 9.84, 14.74], [-4.99, 9.82, 17.28], [-2.6, 12.29, 17.06], [-4.87, 11.3, 20.28], [-1.94, 9.73, 19.82], [4.91, 9.84, 7.58], [-7.39, 7.38, 7.35], [-0.0, 2.46, 9.85], [-7.38, 4.93, 9.85], [0.0, 0.0, 12.28], [-7.38, 7.38, 12.28], [0.0, 2.46, 14.74], [-7.38, 4.92, 14.74], [-9.77, 5.02, 17.07], [-7.31, 7.4, 17.12], [0.52, 2.37, 19.78], [-6.69, 5.87, 20.17], [-0.01, 4.92, 7.58], [2.45, 7.38, 7.35], [-0.0, 7.38, 9.85], [2.46, 4.93, 9.85], [0.0, 4.92, 12.28], [2.46, 7.38, 12.28], [-0.0, 7.38, 14.74], [2.46, 4.92, 14.74], [-0.14, 4.79, 17.07], [2.47, 7.41, 17.15], [0.71, 8.34, 20.17], [1.47, 5.4, 19.69], [-0.01, 9.84, 7.58], [-2.47, 2.46, 7.35], [-4.92, 2.46, 9.85], [2.46, 9.85, 9.85], [0.0, 9.84, 12.28], [-2.46, 2.46, 12.28], [-4.92, 2.46, 14.74], [2.46, 9.84, 14.74], [0.05, 9.89, 17.23], [-2.5, 2.4, 17.31], [-1.05, 12.74, 19.68], [3.26, 9.94, 19.74], [0.13, 10.01, 32.97], [-3.35, 3.04, 32.96], [-2.83, 10.22, 32.13], [-0.38, 12.07, 31.32], [2.1, 10.83, 31.32], [-0.37, 8.99, 30.34], [-5.91, 4.06, 29.5], [-2.22, 11.45, 29.5], [0.86, 11.45, 28.58], [0.86, 8.37, 27.67], [-1.6, 9.6, 27.67], [-1.6, 12.68, 26.76], [0.24, 10.21, 25.83], [-3.45, 2.82, 25.86], [-2.83, 10.24, 24.97], [-0.35, 12.04, 24.04], [2.1, 10.82, 24.04], [-0.39, 8.99, 23.16], [-5.87, 4.07, 22.36], [-2.25, 11.44, 22.22], [0.93, 11.36, 21.5], [-2.33, 5.09, 32.97], [-0.89, 7.96, 32.96], [-5.29, 5.3, 32.13], [-2.84, 7.15, 31.32], [-0.36, 5.91, 31.32], [-2.83, 4.06, 30.34], [-3.45, 8.98, 29.5], [-4.68, 6.53, 29.5], [-1.6, 6.53, 28.58], [-1.6, 3.45, 27.67], [-4.06, 4.68, 27.67], [-4.07, 7.76, 26.76], [-2.21, 5.31, 25.85], [-1.0, 7.76, 25.83], [-5.31, 5.29, 25.0], [-2.82, 7.15, 24.02], [-0.38, 5.92, 24.03], [-2.84, 4.07, 23.23], [-3.42, 9.1, 22.25], [-4.67, 6.39, 22.36], [-1.59, 6.57, 21.45], [-4.79, 12.47, 32.97], [-8.27, 5.5, 32.96], [2.09, 7.76, 32.13], [4.54, 9.61, 31.32], [-2.82, 13.29, 31.32], [-5.29, 11.45, 30.34], [-0.99, 1.6, 29.5], [2.7, 8.99, 29.5], [-4.07, 13.91, 28.58], [-4.07, 10.83, 27.67], [3.32, 7.14, 27.67], [3.32, 10.22, 26.76], [-4.67, 12.68, 25.87], [-8.38, 5.3, 25.83], [2.08, 7.75, 25.0], [4.55, 9.61, 24.03], [-2.85, 13.3, 24.04], [-5.29, 11.45, 23.24], [-0.98, 1.75, 22.27], [2.7, 8.88, 22.39], [-4.06, 13.96, 21.47], [-7.25, 7.55, 32.97], [-5.81, 10.42, 32.96], [-0.37, 2.84, 32.13], [2.08, 4.68, 31.32], [-5.28, 8.37, 31.32], [-7.75, 6.53, 30.34], [1.47, 6.52, 29.5], [0.24, 4.07, 29.5], [-6.53, 8.99, 28.58], [-6.53, 5.91, 27.67], [0.86, 2.22, 27.67], [0.86, 5.29, 26.76], [-7.14, 7.75, 25.83], [-5.91, 10.19, 25.87], [-0.37, 2.86, 24.97], [2.11, 4.65, 24.04], [-5.27, 8.34, 24.04], [-7.77, 6.53, 23.15], [1.53, 6.52, 22.36], [0.18, 4.04, 22.23], [-6.44, 8.92, 21.51]], "relaxed_positions_A": [[-4.93, 4.92, 7.58], [-2.47, 7.38, 7.35], [-4.92, 7.38, 9.85], [-2.46, 4.93, 9.85], [-4.92, 4.92, 12.28], [-2.46, 7.38, 12.28], [-4.92, 7.38, 14.74], [-2.46, 4.92, 14.74], [-4.86, 4.93, 17.25], [-2.38, 7.39, 17.13], [-4.19, 7.58, 19.79], [-2.61, 4.02, 20.34], [-4.93, 9.84, 7.58], [-2.47, 12.3, 7.35], [-4.92, 12.31, 9.85], [-2.46, 9.85, 9.85], [-4.92, 9.84, 12.28], [-2.46, 12.3, 12.28], [-4.92, 12.3, 14.74], [-2.46, 9.84, 14.74], [-4.95, 9.85, 17.21], [-2.52, 12.3, 17.07], [-5.07, 11.38, 20.32], [-1.98, 9.77, 19.84], [4.91, 9.84, 7.58], [-7.39, 7.38, 7.35], [-0.0, 2.46, 9.85], [-7.38, 4.93, 9.85], [0.0, 0.0, 12.28], [-7.38, 7.38, 12.28], [0.0, 2.46, 14.74], [-7.38, 4.92, 14.74], [-9.8, 4.95, 17.07], [-7.32, 7.39, 17.19], [0.46, 2.39, 19.83], [-6.76, 5.94, 20.33], [-0.01, 4.92, 7.58], [2.45, 7.38, 7.35], [-0.0, 7.38, 9.85], [2.46, 4.93, 9.85], [0.0, 4.92, 12.28], [2.46, 7.38, 12.28], [0.0, 7.38, 14.74], [2.46, 4.92, 14.74], [-0.06, 4.87, 17.02], [2.46, 7.4, 17.16], [0.65, 8.42, 20.33], [1.27, 5.39, 19.84], [-0.01, 9.84, 7.58], [-2.47, 2.46, 7.35], [-4.92, 2.46, 9.85], [2.46, 9.85, 9.85], [0.0, 9.84, 12.28], [-2.46, 2.46, 12.28], [-4.92, 2.46, 14.74], [2.46, 9.84, 14.74], [0.02, 9.86, 17.16], [-2.48, 2.44, 17.33], [-1.19, 12.79, 19.83], [3.26, 9.98, 19.81], [0.13, 10.02, 33.05], [-3.35, 3.05, 33.04], [-2.84, 10.23, 32.21], [-0.38, 12.08, 31.4], [2.09, 10.84, 31.4], [-0.38, 9.0, 30.42], [-5.92, 4.07, 29.58], [-2.22, 11.46, 29.58], [0.85, 11.46, 28.66], [0.85, 8.38, 27.75], [-1.61, 9.61, 27.75], [-1.61, 12.69, 26.84], [0.24, 10.23, 25.94], [-3.46, 2.84, 25.96], [-2.85, 10.23, 25.03], [-0.38, 12.06, 24.1], [2.09, 10.83, 24.12], [-0.4, 9.01, 23.27], [-5.8, 4.13, 22.42], [-2.3, 11.4, 22.3], [0.92, 11.4, 21.59], [-2.33, 5.1, 33.05], [-0.89, 7.97, 33.04], [-5.3, 5.31, 32.21], [-2.84, 7.16, 31.4], [-0.37, 5.92, 31.4], [-2.84, 4.08, 30.42], [-3.45, 8.99, 29.58], [-4.68, 6.54, 29.58], [-1.61, 6.54, 28.66], [-1.61, 3.46, 27.75], [-4.07, 4.69, 27.75], [-4.07, 7.77, 26.84], [-2.21, 5.32, 25.96], [-0.99, 7.76, 25.94], [-5.29, 5.31, 25.06], [-2.83, 7.16, 24.08], [-0.36, 5.93, 24.1], [-2.83, 4.07, 23.34], [-3.42, 9.12, 22.3], [-4.65, 6.43, 22.38], [-1.56, 6.56, 21.55], [-4.79, 12.48, 33.05], [-8.27, 5.51, 33.04], [2.08, 7.77, 32.21], [4.54, 9.62, 31.4], [-2.83, 13.3, 31.4], [-5.3, 11.46, 30.42], [-0.99, 1.61, 29.58], [2.7, 9.0, 29.58], [-4.07, 13.92, 28.66], [-4.07, 10.84, 27.75], [3.31, 7.15, 27.75], [3.31, 10.23, 26.84], [-4.67, 12.69, 25.96], [-8.37, 5.3, 25.94], [2.09, 7.77, 25.06], [4.55, 9.63, 24.1], [-2.83, 13.31, 24.1], [-5.3, 11.45, 23.33], [-0.98, 1.74, 22.32], [2.71, 8.89, 22.4], [-4.04, 13.94, 21.56], [-7.25, 7.56, 33.05], [-5.81, 10.43, 33.04], [-0.38, 2.85, 32.21], [2.08, 4.7, 31.4], [-5.29, 8.38, 31.4], [-7.76, 6.54, 30.42], [1.47, 6.53, 29.58], [0.24, 4.08, 29.58], [-6.53, 9.0, 28.66], [-6.53, 5.92, 27.75], [0.85, 2.23, 27.75], [0.85, 5.31, 26.84], [-7.14, 7.76, 25.95], [-5.91, 10.21, 25.96], [-0.38, 2.84, 25.04], [2.08, 4.67, 24.1], [-5.28, 8.36, 24.12], [-7.77, 6.54, 23.26], [1.58, 6.58, 22.4], [0.17, 3.99, 22.33], [-6.48, 8.95, 21.61]], "largest_force_eV_per_A": 0.064}, "notes_on_the_results": {"warnings": ["The joined cell has rearranged, moving an atom of Pb in LaPb₃ by 1.4 Å, and another search could end elsewhere."]}, "run_times": ["structure search with the learned potential PET-MAD and D3 (144 atoms): 356 s on 16 vCPUs (AMD EPYC).", "r²SCAN+rVV10 relaxation of a slab in our DFT code, 7 runs (60 to 144 atoms): 66 to 1,203 s each on 16 vCPUs (Intel Xeon).", "r²SCAN+rVV10 single point of a slab in our DFT code, 3 runs (144 atoms): 325 to 392 s each on 60 vCPUs (AMD EPYC, Intel Xeon).", "r²SCAN+rVV10 single point of a slab in our DFT code, 4 runs (60 to 84 atoms): 45 to 267 s each on 16 vCPUs (AMD EPYC, Intel Xeon)."]}